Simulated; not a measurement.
{"formula": "Zr3TiSb4", "space_group": "R3", "property": "optical response and colour of a metal", "method": {"name": "r²SCAN", "program": "dft", "known_error": "In our tests on 21 metals, its reflectance near 633 nm missed the measured one by 4 percentage points in the median, but by 19 to 28 in copper, TiN and AuAl₂, and in an earlier test by 38 in VN."}, "notes": ["The spectrum is that of independent particles, without local fields or spin–orbit coupling. The free electrons' damping isn't calculated, but taken as 0.1 eV. The transitions between bands are smeared by 0.1 eV, and their lifetimes, which would smooth peaks and dips, are left out.", "A reflectance is a flat surface's at normal incidence, and the colour is that of its mirror reflection in daylight. They and ε are means over polarisations. The film is free-standing and has that mean ε, and the sunlight is AM1.5G. The sphere is far smaller than the wavelength, and a value for a range is a mean over photon energy. The dip is the lowest clear local minimum from 390 to 750 nm, and its place is only rough.", "The lowest plasmon is taken as the first energy at which ε₁ rises through zero with an ε₂ under 2, or under 5 if that zero is sharp. The strongest peak of energy loss can lie far higher. Over 8 eV ε₁ often grazes zero, so the plasmon can be many eV wide, and another zero could have counted. Its energy hasn't been tested against measurement."], "structure": {"cell": {"a": 7.951, "c": 9.691}, "sites": [["Zr", "9b", 0.0245, 0.7619, 0], ["Ti", "3a", 0, 0, 0.5218], ["Sb", "3a", 0, 0, 0.227], ["Sb", "9b", 0.1056, 0.3935, 0.4319]], "relaxed_in": "r²SCAN", "starting_structure": "a calculated one from the Open Quantum Materials Database"}, "values": {"unscreened_plasma_energy_of_free_electrons_eV": 3.59, "polarisation_of_plasmon_and_onset": "none, as they are those of the mean ε", "lowest_plasmon_eV": 17.25, "interband_onset_eV": null, "reflectance_percent": {"450 nm": 44, "550 nm": 47, "633 nm": 48, "650 nm": 49}, "permittivity_at_633_nm": {"ε1": 6.4, "ε2": 19}, "dip_in_reflectance": {"wavelength_nm": 430, "reflectance_percent": 44}, "interband_ε2": {"0.5 eV": 25, "0.75 eV": 18, "1 eV": 20, "1.25 eV": 21, "1.5 eV": 20, "2 eV": 18, "3 eV": 15, "5 eV": 14}, "colour_CIELAB": {"L*": 74, "a*": 1, "b*": 3, "C*": 3}, "sunlight_absorbed_by_an_opaque_piece_percent": 50, "daylight_through_a_10_nm_film_percent": 26, "width_of_hyperbolic_range_eV": 0.0, "absorption_of_a_small_sphere_in_water_um2_per_um3": {"400 to 700 nm": 12, "700 to 1350 nm": 5.1}, "mean_interband_ε2_from_800_to_2500_nm": 20}, "ground_state": {"method": "r²SCAN", "program": "dft", "energy_above_hull_meV_per_atom": 34, "magnetic_order": "none"}, "notes_on_the_results": {"notes": ["The mean ε₁ first rises through zero at 0.77 eV, but with an ε₂ of 20 that is too damped to count as a plasmon. The lowest zero that is sharp, or has little loss, is the plasmon at 17.25 eV.", "The mean ε₂ of the transitions between bands is already over 1 at 0.3 eV, the lowest energy that is looked at, so no onset is given. A clear window, in which it stays under 1 just above the plasmon, is looked for only where the plasmon lies under 5 eV.", "At 633 nm, depending on the polarisation, it reflects 47% across c and 50% along c, a contrast of 3 points.", "The absorption of a small sphere of it in water has no strong, clear peak between 0.5 and 5 eV, but rises to 37 μm² per μm³ by 5 eV. The sphere's plasmon needs ε₁ near −3.5 and a small ε₂."]}, "run_times": {"this_property": ["r²SCAN single point with independent-particle optics (8 atoms, 432 k-points, 126 bands, k·p interpolation between the k-points): 2.4 min on 4 vCPUs (AMD EPYC)."]}}